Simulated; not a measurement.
{"formula": "Ca2MnSbO6", "space_group": "P-1", "property": "electronic permittivity and Born charges", "method": {"name": "HSE06 perturbation theory, with the ions held, on the structure from r²SCAN+U (U = 1.7 eV on Mn), in its magnetic order", "program": "dft", "known_error": "In our tests of HSE06 on 15 magnetic insulators, beside four in which it gave no value or didn't finish, the electronic permittivity was typically 6% from the measured one, and no crystal's mean error was much over 10%, except in two compounds of Eu, whose values were 20 and 51% too high."}, "notes": ["The indices and the reflectance, at normal incidence, hold well below the gap and above the vibrations, and the polarisability is by Clausius and Mossotti's relation. A single permittivity is a mean over directions, and the single index and the reflectance follow from the mean electronic permittivity. The principal indices are listed lowest first, and the birefringence is their spread.", "Tensors have x along a and y in the plane of a and b, and a Born tensor is that of the atom at its site's listed position, with a row for each direction of the field. An element's sites are numbered in the structure's order.", "The structure's stability wasn't tested in HSE06.", "The values leave out spin–orbit coupling.", "The remaining notes are on the crystal's structure and ground state.", "In our tests on oxides, the gap in r²SCAN with a U missed measured ones by 0.5 eV on average, and was about as often too wide as too narrow.", "r²SCAN+U can choose the wrong magnetic order, or give one to a crystal that really has none.", "With a U, an order of the d orbitals can distort a crystal far more than it really does."], "caution": "Some of these results are doubtful; see the notes after them.", "structure": {"cell": {"a": 5.502, "b": 5.645, "c": 7.571, "alpha": 89.55, "beta": 89.61, "gamma": 85.87}, "sites": [["Ca", "2i", 0.0019, 0.5518, 0.2499], ["Ca", "2i", 0.484, 0.0515, 0.2489], ["Mn", "1a", 0, 0, 0], ["Mn", "1h", 0.5, 0.5, 0.5], ["Sb", "1b", 0, 0, 0.5], ["Sb", "1e", 0.5, 0.5, 0], ["O", "2i", 0.0932, 0.0289, 0.7539], ["O", "2i", 0.1835, 0.2775, 0.451], ["O", "2i", 0.2188, 0.3148, 0.0437], ["O", "2i", 0.2967, 0.8024, 0.0467], ["O", "2i", 0.3032, 0.7926, 0.4496], ["O", "2i", 0.4086, 0.5342, 0.7453]], "relaxed_in": "r²SCAN+U (U = 1.7 eV on Mn)", "starting_structure": "a calculated one from the Alexandria database"}, "values": {"electronic_permittivity": 4.17, "refractive_index": 2.04, "principal_refractive_indices": [1.976, 2.071, 2.076], "birefringence": 0.1, "reflectance_below_the_gap": 0.117, "electronic_polarisability_Å3_per_formula_unit": 14.4, "electronic_permittivity_tensor": [[4.08, -0.19, -0.06], [-0.19, 4.15, -0.06], [-0.06, -0.06, 4.27]], "born_charges_e": [{"site": "Ca1", "mean": 2.43, "tensor": [[2.43, -0.1, -0.02], [-0.16, 2.45, -0.05], [-0.03, -0.07, 2.41]]}, {"site": "Ca2", "mean": 2.44, "tensor": [[2.51, 0.14, -0.05], [0.2, 2.42, -0.04], [-0.04, 0.04, 2.38]]}, {"site": "Mn1", "mean": 3.6, "tensor": [[3.66, -0.2, 0.25], [-0.64, 3.27, -0.31], [-0.5, -0.24, 3.87]]}, {"site": "Mn2", "mean": 3.62, "tensor": [[3.16, -0.66, 0.25], [-0.25, 3.78, -0.13], [-0.51, 0.17, 3.92]]}, {"site": "Sb1", "mean": 5.18, "tensor": [[5.0, -0.24, -0.53], [-0.91, 5.0, 0.24], [0.66, 0.19, 5.55]]}, {"site": "Sb2", "mean": 5.2, "tensor": [[4.79, -0.97, -0.55], [-0.22, 5.22, 0.19], [0.58, -0.34, 5.59]]}, {"site": "O1", "mean": -2.32, "tensor": [[-1.76, -0.01, 0.05], [0.08, -1.62, -0.04], [0.07, -0.02, -3.59]]}, {"site": "O2", "mean": -2.19, "tensor": [[-2.24, -0.47, 0.19], [-0.34, -2.44, 0.13], [0.02, 0.1, -1.91]]}, {"site": "O3", "mean": -2.18, "tensor": [[-2.38, -0.31, 0.1], [-0.45, -2.25, 0.01], [-0.05, 0, -1.91]]}, {"site": "O4", "mean": -2.33, "tensor": [[-2.59, 0.93, -0.03], [0.96, -2.79, -0.04], [-0.08, -0.01, -1.62]]}, {"site": "O5", "mean": -2.32, "tensor": [[-2.49, 0.91, -0.05], [0.91, -2.86, 0.16], [-0.09, 0.14, -1.61]]}, {"site": "O6", "mean": -2.32, "tensor": [[-1.79, -0.06, 0.1], [-0.19, -1.55, -0.12], [0.08, -0.07, -3.63]]}]}, "ground_state": {"method": "r²SCAN+U", "program": "dft", "energy_above_hull_meV_per_atom": 1, "magnetic_order": "ferromagnetic", "kind_of_order_is_decided_in_this_method": false}, "notes_on_the_results": {"notes": ["Where the gap without exact exchange is narrow or closed, as it is here, HSE06's electronic permittivity can be far off.", "The remaining notes are on the crystal's structure and ground state.", "The crystal's relaxation began in space group P2_1/c with 20 atoms in the primitive cell, and didn't keep that symmetry.", "The magnetic order is undecided, since an order that lay near or below parallel spins in rougher runs has no final run on this structure.", "The gap depends on the magnetic order: on the k-points of the final runs in r²SCAN+U, an order with opposed spins at +1.0 meV per Mn has a gap about 0.5 eV wider than the given order's."]}, "run_times": {"this_property": ["HSE06 single point (20 atoms, 36 k-points, spin-polarised): 6.3 min on 16 vCPUs (Intel Xeon).", "HSE06 DFPT permittivity and Born charges with their ground state (20 atoms, 36 k-points, further k-points of its own for the field's response, spin-polarised): 13 min on 32 vCPUs (Intel Xeon).", "Together these used 8.4 vCPU-hours."]}}